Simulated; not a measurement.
{"formula": "Pb4Eu3BiO14", "space_group": "R-3m", "property": "refractive index and optical absorption", "method": {"name": "r²SCAN by independent particles, moved to HSE06's gap, without excitons, local fields, phonons or spin–orbit coupling", "program": "dft", "known_error": "We have no test on magnets, and in our tests on 54 other crystals with direct gaps over 1.2 eV, it missed the refractive index measured below the gap by 3% on average."}, "notes": ["Spin–orbit coupling, which is left out, splits a partly filled f shell, and may change the gap and this spectrum markedly.", "The onsets share the error of HSE06's gap. We have no test on trivalent europium, whose empty 4f level may set the gap, and in our tests on three chalcogenides of divalent europium, whose gaps start from 4f levels, HSE06 was 1 to 1.5 eV narrower than the measured gap.", "Coordinates of k are in the reciprocal axes of the conventional cell.", "The remaining notes are on the crystal's structure and ground state.", "r²SCAN puts Eu's filled 4f levels too high, which narrows the gap of a compound of divalent Eu or closes it, and its volume can be 5% too small. It also binds trivalent Eu too weakly, by about 0.6 eV for each Eu atom beyond its usual error, in our test against measurement.", "Beside the open 4f shell of trivalent Ce, Eu or Yb, the gap in r²SCAN usually opens at the 4f levels, and was 4 to 8 times too narrow in our tests on five oxides.", "r²SCAN can choose the wrong magnetic order, or give one to a crystal that really has none."], "caution": "Some of these results are doubtful; see the notes after them.", "values": {"refractive_index_at_long_wavelengths": 2.2, "electronic_permittivity": 4.82, "refractive_index_at_589_nm": 2.3, "refractive_index_at_589_nm_by_polarisation": {"across c": 2.29, "along c": 2.32}, "birefringence_at_long_wavelengths": 0.003, "birefringence_at_589_nm": 0.022, "abbe_number": null, "onset_of_direct_absorption_at_1_per_μm_eV": 2.6, "onset_above_band_gap_eV": 0.21, "onset_of_direct_absorption_at_10_per_μm_eV": 3.87, "direct_absorption_at_589_nm_per_μm": 0, "efficiency_of_an_ideal_solar_cell_0.5_μm_thick_by_direct_absorption_percent": 9.5}, "structure": {"cell": {"a": 7.647, "c": 18.719}, "sites": [["Pb", "3a", 0, 0, 0], ["Pb", "9d", 0.5, 0, 0.5], ["Eu", "9e", 0.5, 0, 0], ["Bi", "3b", 0, 0, 0.5], ["O", "6c", 0, 0, 0.3729], ["O", "18h", 0.145, 0.855, 0.1983], ["O", "18h", 0.1461, 0.8539, 0.948]], "relaxed_in": "r²SCAN", "starting_structure": "a guess, made by putting other elements into another crystal's structure, and relaxing or resizing it with learned potentials"}, "ground_state": {"method": "r²SCAN", "program": "dft", "energy_above_hull_meV_per_atom": 3, "magnetic_order": "ferromagnetic", "kind_of_order_is_decided_in_this_method": false}, "notes_on_the_results": {"notes": ["Every transition is moved up by 2.11 eV, which makes the least direct gap 2.57 eV, as in HSE06. The band gap in HSE06 is 2.39 eV, and without phonons nothing is absorbed between the two.", "The transition across r²SCAN's least direct gap, at the zone-boundary point k = (0, 0, 1.5), is forbidden or nearly so: its Kane energy 2|p|²/m is under 0.01 eV. The first transition at that point whose mean Kane energy is 1 eV or more lies 2.85 eV higher.", "The polarisations' onsets lie close together: their spread, from where one reaches 1 per μm to where all do, is 0.07 eV.", "Up to 10 eV, the mean ε₂, smoothed by 0.1 eV, has peaks of 1.1 at 2.9 eV, 4.1 at 5.5 eV, 3.7 at 6.2 eV and 6.0 at 8.3 eV.", "The mean index rises by 0.1614 from 656 to 486 nm, for an Abbe number of 8.1, which doesn't count, since the crystal absorbs at or near those wavelengths.", "Sunlight (AM1.5G) offers 7.6 mA/cm² above the band gap of 2.39 eV, of which a film 500 nm thick on a mirror, with no reflection at its front, absorbs 5.0 by direct transitions. With only the radiative loss of a perfect absorber with that gap, a film's efficiency would be 9.5%. That is as uncertain as the absorption near the edge.", "The shift exceeds the gap that it corrects, so the strength of the absorption near the edge is uncertain. Where that absorption is strong, the index is uncertain too, even at long wavelengths. In a magnet one shift for all transitions is crude, and those within an ion's own shell, which colour many such crystals, are missing. With Pb and Bi, spin–orbit coupling could lower the edge by anything from almost nothing to about 1.2 eV, and no value from this spectrum is corrected for that. If p, d or f levels of Pb and Bi form a band edge, spin–orbit coupling mixes them, which can brighten a weak or forbidden transition, though not one that parity forbids. r²SCAN misplaces the f levels of Eu, so the transitions from or to them are unreliable.", "The remaining notes are on the crystal's structure and ground state.", "Its Eu has a moment of about 6 μB, which marks it as trivalent, or nearly so. The real trivalent ion has no moment in its ground state, since its orbital moment, which is left out here, cancels its spin. r²SCAN also puts its one empty majority-spin 4f level at or just above the Fermi level, which closes any real gap or makes it far too narrow.", "The magnetic order is undecided, since the lowest states are too close to rank with confidence.", "The gap depends on the order: in r²SCAN and on the same k-points, another state, with opposed spins and no net moment, has a gap that is 0.21 eV wider."]}, "run_times": {"this_property": ["HSE06 single point with band energies (22 atoms, 3×3×3 k-mesh, bands at 3 k-points, spin-polarised): 1.7 min on 16 vCPUs (Intel Xeon).", "r²SCAN single point with independent-particle optics (22 atoms, 128 k-points, 216 bands, k·p interpolation between the k-points, spin-polarised): 93 s on 16 vCPUs (Intel Xeon).", "r²SCAN single point with independent-particle optics (22 atoms, 128 k-points, 1 k-point for the optics, 62 empty bands, spin-polarised): 62 s on 16 vCPUs (Intel Xeon).", "Together these used 69 vCPU-minutes."]}}